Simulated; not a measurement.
{"formula": "Ru2Ge", "space_group": "Pnma", "property": "Bader charges", "method": {"name": "r²SCAN, with Bader's analysis of the density", "program": "our DFT code", "known_error": "In our tests on over 100 crystals, our DFT code's and VASP's mean charges of an element differed by 0.01 e in the median, and by about 0.3 e at most, in perchlorates, where our DFT code's match a calculation with all the electrons."}, "notes": ["Sites are numbered by element in the order of the structure's list, and are given only where an element's atoms differ by 0.05 e or more.", "A Bader charge is not an oxidation state: in a salt it's usually smaller, and in an alloy it also counts how the atoms share the space.", "Our own script averages the atoms' charges, and gives any maximum of the density on a bond between two like atoms of a non-metal or metalloid to those atoms.", "Electrons between the atoms, as in an electride, count as an atom's unless the density has a maximum there."], "structure": {"cell": {"a": 5.351, "b": 4.102, "c": 7.515}, "sites": [["Ru", "4c", 0.0133, 0.25, 0.2159], ["Ru", "4c", 0.1658, 0.25, 0.5645], ["Ge", "4c", 0.198, 0.25, 0.9021]], "relaxed_in": "r²SCAN", "starting_structure": "a calculated one from the Alexandria database"}, "values": {"mean_charges_e": {"Ru": -0.17, "Ge": 0.34}, "charges_of_unlike_sites_e": {"Ru1": -0.12, "Ru2": -0.22}, "mean_basin_volumes_Å3": {"Ru": 14.7, "Ge": 11.9}}, "ground_state": {"method": "r²SCAN", "program": "our DFT code", "energy_above_hull_meV_per_atom": 98, "magnetic_order": "none"}, "run_times": {"this_property": ["Our DFT code, r²SCAN single point with Bader charges (12 atoms, 540 k-points): 27 s on 4 vCPUs (AMD EPYC)."]}}